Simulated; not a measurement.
{"formula": "RbCeCu2P2", "space_group": "P-3m1", "property": "Bader charges", "method": {"name": "r²SCAN, with Bader's analysis of the density", "program": "our DFT code", "known_error": "In our tests on over 100 crystals, our DFT code's and VASP's mean charges of an element differed by 0.01 e in the median, and by about 0.3 e at most, in perchlorates, where our DFT code's match a calculation with all the electrons."}, "notes": ["A Bader charge is not an oxidation state: in a salt it's usually smaller, and in an alloy it also counts how the atoms share the space.", "Our own script averages the atoms' charges, and gives any maximum of the density on a bond between two like atoms of a non-metal or metalloid to those atoms.", "Electrons between the atoms, as in an electride, count as an atom's unless the density has a maximum there.", "The remaining notes are on the crystal's structure and ground state.", "r²SCAN leaves the 4f electron of trivalent Ce at the Fermi level, which can make an insulator a metal. A partly filled 4f shell has several states in r²SCAN, and a calculation can end in one that is up to 0.1 eV per atom above the lowest.", "r²SCAN can give a metal moments that are too large, or that the real one lacks, and can choose the wrong order."], "caution": "The crystal's structure or ground state is in some doubt; see the notes after the results.", "values": {"mean_charges_e": {"Rb": 0.75, "Ce": 1.62, "Cu": 0.02, "P": -1.2}, "mean_basin_volumes_Å3": {"Rb": 27.5, "Ce": 19.4, "Cu": 16.6, "P": 25.7}}, "structure": {"cell": {"a": 4.065, "c": 9.187}, "sites": [["Rb", "1a", 0, 0, 0], ["Ce", "1b", 0, 0, 0.5], ["Cu", "2d", "1/3", "2/3", 0.285], ["P", "2d", "1/3", "2/3", 0.705]], "relaxed_in": "r²SCAN", "starting_structure": "a calculated one from the Alexandria database"}, "ground_state": {"method": "r²SCAN", "program": "our DFT code", "energy_above_hull_meV_per_atom": 0, "magnetic_order": "antiferromagnetic", "kind_of_order_is_decided_in_this_method": false}, "notes_on_the_results": {"notes": ["The remaining notes are on the crystal's structure and ground state.", "The magnetic order is undecided, since the lowest states are too close to rank with confidence."]}, "run_times": {"this_property": ["Our DFT code, r²SCAN single point with Bader charges (12 atoms, 441 k-points, spin-polarised): 97 s on 16 vCPUs (Intel Xeon)."]}}